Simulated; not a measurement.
{"formula": "Yb2Zn(SO4)2(TeO3)2", "space_group": "P-1", "property": "effective masses", "method": {"name": "r²SCAN without spin–orbit coupling or phonons, as the bare bands' conductivity masses, averaged over each edge's carriers at 300 K", "program": "The DFT code and BoltzTraP2 26.3.1"}, "notes": ["A carrier's mass is the harmonic mean over directions.", "The distance to the next band is the least at one k-point, among the states within 0.1 eV of the edge.", "A density-of-states mass is that of one band with both spins which would hold as many carriers.", "Spin–orbit coupling on its heavy atoms can change the masses markedly.", "The moments are held in their order, which a real crystal may have lost at 300 K. Another order, even of nearly the same energy, can halve or double a heavy mass.", "Values are capped at 50 mₑ. A heavier mass is only rough, and the interpolation's noise can make it far too light.", "Coordinates of k are in the reciprocal axes of the conventional cell.", "The remaining notes are on the crystal's structure and ground state.", "r²SCAN binds trivalent Yb too weakly, by about 0.6 eV for each Yb atom beyond its usual error, and divalent YbCl₂ by 0.4, in our tests against measurement. It also puts Yb's filled 4f levels too high, which narrows the gap of a compound of divalent Yb or closes it.", "Beside the open 4f shell of trivalent Ce, Eu or Yb, the gap in r²SCAN usually opens at the 4f levels, and was 4 to 8 times too narrow in our tests on five oxides.", "With spin–orbit coupling a gap in r²SCAN is usually too narrow, so it needn't be nearer the real one than the gap without.", "r²SCAN can choose the wrong magnetic order, or give one to a crystal that really has none."], "caution": "Some of these results are doubtful; see the notes after them.", "values": {"electron_mass_mₑ": 37, "electron_masses_by_direction_mₑ": {"at 12° from a": 25, "at 12° from b": 35, "at 15° from the normal to the ab plane": "over 50"}, "electron_density_of_states_mass_mₑ": 12, "effective_density_of_conduction_states_at_300_K_per_cm3": 1.1e+21, "conduction_bottom_at": "zone-boundary point k = (0.5, 0, −0.5)", "distance_to_the_next_conduction_band_of_its_spin_eV": 0.0, "distance_to_the_conduction_bottom_of_the_other_spin_eV": 3.78, "hole_mass_mₑ": 5.3, "hole_masses_by_direction_mₑ": {"at 11° from a": 2.3, "at 4° from [111]": 9.5, "at 8° from [01−1]": 47}, "hole_density_of_states_mass_mₑ": 8.6, "effective_density_of_valence_states_at_300_K_per_cm3": 6.3e+20, "valence_top_at": "zone-boundary point k = (0.5, 0.5, −0.5)", "distance_to_the_next_valence_band_of_its_spin_eV": 0.01, "distance_to_the_valence_top_of_the_other_spin_eV": 0.04}, "structure": {"cell": {"a": 5.414, "b": 8.092, "c": 8.06, "alpha": 112.76, "beta": 107.37, "gamma": 96.89}, "sites": [["Yb", "2i", 0.338, 0.2673, 0.4723], ["Zn", "1a", 0, 0, 0], ["Te", "2i", 0.3685, 0.7316, 0.8465], ["S", "2i", 0.0821, 0.7824, 0.2731], ["O", "2i", 0.0422, 0.2211, 0.9183], ["O", "2i", 0.054, 0.8006, 0.7607], ["O", "2i", 0.1264, 0.3136, 0.6864], ["O", "2i", 0.2058, 0.9748, 0.4276], ["O", "2i", 0.2952, 0.683, 0.2711], ["O", "2i", 0.3649, 0.5715, 0.6026], ["O", "2i", 0.3961, 0.0827, 0.1641]], "relaxed_in": "r²SCAN", "starting_structure": "a calculated one from the Materials Project"}, "ground_state": {"method": "r²SCAN", "program": "dft", "energy_above_hull_meV_per_atom": 0, "magnetic_order": "ferromagnetic", "kind_of_order_is_decided_in_this_method": false}, "notes_on_the_results": {"notes": ["Electrons, whose edge lies at the zone-boundary point k = (0.5, 0, −0.5): 25.4 mₑ at 12° from a, 35.3 at 12° from b and 72 at 15° from the normal to the ab plane, with a harmonic mean of 36.7. Their density-of-states mass, that of one band with both spins which would hold as many carriers as all their valleys do, is 12.2 mₑ. At the edge's own wavevector, the next band of its spin lies 0.12 eV higher. Among the states within 0.1 eV of the edge, that vertical distance falls to zero. The other spin's edge lies about 3.78 eV higher.", "HSE06 puts the valence top at zone-boundary point k = (0, 0.5, 0), so the holes' masses may differ from these.", "The gap of these bands, 0.83 eV, is well under HSE06's, 4.47, so their edges may be other states than the real ones, or have other shapes.", "The remaining notes are on the crystal's structure and ground state.", "The magnetic order is undecided, since the lowest states are too close to rank with confidence."], "on_the_method": {"known_error": "We have no test on magnets or on bands as narrow as its electrons' and holes', whose masses depend strongly on the functional, and whose real carriers often hop as small polarons."}}, "run_times": {"this_property": ["r²SCAN single point with band energies, 6 runs (21 atoms, 160 k-points, spin-polarised): from 3.3 min (bands at 14 k-points) to 5.1 min (bands at 307 k-points) on 16 vCPUs (AMD EPYC), summing to 23 min.", "BoltzTraP2, band interpolation and Boltzmann transport (21 atoms, 16 bands, 382 irreducible k-points): 14 s on 4 vCPUs (Intel Xeon).", "Together these used 6.2 vCPU-hours."]}}